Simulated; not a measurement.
{"formula": "KGeICl2", "space_group": "P2_1/m", "property": "electric field gradients and quadrupole couplings", "method": {"name": "r²SCAN+rVV10", "program": "dft", "known_error": "In our tests on 74 crystals, 83 quadrupole couplings of various elements lay typically 10% from the measured ones, and within 25% four times in five, though small ones can be far off."}, "notes": ["The gradients are for atoms at rest. Vzz is the tensor's principal value of largest size. A coupling is the size of eQVzz/h, for the isotope's tabulated quadrupole moment Q (Stone, IAEA, INDC(NDS)-0833, 2021).", "Spin–orbit coupling is left out, which can move the gradients at and beside I. In our tests it moved some heavy elements' by next to nothing, and Bi's in Bi₂Se₃ by over half.", "The remaining notes are on the crystal's structure and ground state.", "The gap of a halide in r²SCAN+rVV10 is typically 25 to 35% too narrow, by our tests."], "structure": {"cell": {"a": 6.094, "b": 6.833, "c": 7.68, "beta": 102.69}, "sites": [["K", "2e", 0.1847, 0.25, 0.3121], ["Ge", "2e", 0.3708, 0.25, 0.8696], ["I", "2e", 0.8243, 0.25, 0.8699], ["Cl", "4f", 0.293, -0.0013, 0.6645]], "relaxed_in": "r²SCAN+rVV10", "starting_structure": "a calculated one, made by putting other elements into a structure from the Materials Project or the Crystallography Open Database and relaxing it with the learned potential PET-OMat"}, "values": {"sites": {"K": {"Vzz_1e21_V_per_m2": 0.79, "asymmetry": 0.54, "isotope": "39K", "quadrupole_coupling_size_MHz": 1.16, "highest_NQR_line_MHz": 0.606}, "Ge": {"Vzz_1e21_V_per_m2": -9.4, "asymmetry": 0.04, "isotope": "73Ge", "quadrupole_coupling_size_MHz": 44.6, "highest_NQR_line_MHz": 7.43}, "I": {"Vzz_1e21_V_per_m2": 45.1, "asymmetry": 0.16, "isotope": "127I", "quadrupole_coupling_size_MHz": 750, "highest_NQR_line_MHz": 224}, "Cl": {"Vzz_1e21_V_per_m2": 15.1, "asymmetry": 0.05, "Vzz_axis": "towards a neighbouring Ge", "isotope": "35Cl", "quadrupole_coupling_size_MHz": 29.8, "highest_NQR_line_MHz": 14.9}}}, "ground_state": {"method": "r²SCAN+rVV10", "program": "dft", "energy_above_hull_meV_per_atom": 15, "magnetic_order": "none"}, "notes_on_the_results": {"notes": ["Among the atoms of Cl, Vzz lies along 2 different directions.", "By Löwdin's projections, Cl's p orbital along the axis of Vzz holds 1.61 electrons, and the two across it 1.93 each on average. These counts move charge from anions to cations, so they compare only between sites with like neighbours, and to about 0.03 electron. In our tests such counts followed large changes of a gradient, but not always those of about 10%."]}, "run_times": {"this_property": ["r²SCAN+rVV10 single point with electric field gradients (10 atoms, 120 k-points): 24 s on 4 vCPUs (Intel Xeon).", "r²SCAN+rVV10 single point (10 atoms, 120 k-points): 32 s on 4 vCPUs (Intel Xeon).", "Together these used 3.7 vCPU-minutes."]}}